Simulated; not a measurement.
{"step": "iPr-amd* → CH3CH(CH3)NC(CH2)NCH(CH3)CH3* + H*", "abbreviations": {"iPr-amd": "N,N'-diisopropylacetamidinate, C8H17N2"}, "face": "NiSi₂(111)", "about": "Part of a network of reactions for the thermal atomic layer deposition of NiSi2 on itself. The slab was cut from the crystal at rev-vdW-DF2's lattice (a = 5.437 Å), and is 10.9 Å thick, with its lowest 50% of atoms held and Si outermost. In rev-vdW-DF2 it had the lowest surface energy of 18 endings of 9 low-index faces that aren't polar, each in its smallest cell, at chemical potentials midway between those of the film's equilibria with its two neighbouring solids. In rev-vdW-DF2's tests of this slab with Cl, CO and an adatom, a finer k-mesh than the energies' moved an energy of adsorption by up to 0.02 eV (2.5%), a wider cell (where the site was the same) by 0.009 eV (1.1%), and more held layers by 0.01 eV (1.2%), where the percentages are of those energies' mean size.", "method": "Plane-wave PAW DFT in our DFT code. rev-vdW-DF2 made the structures and vibrations, from starts that learned potentials proposed, and r²SCAN+rVV10, optB88-vdW and RPBE are single points on those structures. optB88-vdW is close kin to rev-vdW-DF2, so their agreement shows little, and RPBE has no dispersion, so it binds large fragments too weakly. A star marks what is adsorbed. Each fragment is alone in its cell on a clean face, where a film that grows is crowded and rough. Energies are electronic, with no zero-point energy unless they say so. The slab is Ni48Si96, with its lowest 72 atoms held, in a cell of 1.54 nm² by 27.5 Å, with a dipole correction. Its k-mesh is 2×2 shifted for structures and 2×2 shifted for energies, which are extrapolated from a Gaussian smearing of 0.2 eV. Each energy had a search for lower electronic states. rev-vdW-DF2's also tested for a magnet, and the other methods have spin only where it found one. Wavenumbers are with the slab held still, so by the reduced mass the stretch of a bond to one of its atoms is too low, by up to about half where that atom is much the lighter. Reactants and products are each at their lowest found, and apart, from runs that aren't among those timed here. Atoms count as bonded within 1.22 times the sum of their covalent radii plus 0.1 Å, and hollows of different stacking aren't told apart.", "search": "The learned potential PET-MAD began 18 scans and 40 guesses with the bonds half made, and refined the lowest, which it also tried at 24 other places. Another learned potential climbed from 32 copies of the lowest tops. DFT tried 4 of the lowest paths, and a lower one may exist. Moves between sites and conformers are taken to be faster than the step. One calculator jumped between all these structures, which is the likely cause of any warning on its trajectory's energy.", "known_errors": ["Against 15 barriers of small molecules on Ru, Rh, Ir and NiAl, derived from measurements (three are those of functionals that match molecular beams, one of them RPBE), the mean absolute error was 0.41 eV (46% of the mean size) in rev-vdW-DF2, 0.50 (55%) in r²SCAN+rVV10, 0.35 (39%) in optB88-vdW and 0.16 (18%) in RPBE. On average rev-vdW-DF2 put the 7 from the gas 0.56 eV (77%) too low, the 5 splittings on the surface 0.29 eV (31%) too low and the 3 recombinations 0.28 eV (22%) too high. In rev-vdW-DF2, 29 differences between them of over 0.2 eV (0.87 on average) were 58% off, and 86% had the right sign. So rev-vdW-DF2 missed our pass mark (0.2 eV and 25%, with differences under 50% off and 85% right in sign). RPBE met it. Trends between faces are barely tested. No measured case had a halogen, a precursor or a large ligand, or was on Mo or a silicide.", "A random 162 steps were searched again on PET-MAD alone, about three times as hard and from another seed. In rev-vdW-DF2 its top was over 0.1 eV lower (about 14% of a typical barrier) in 24, and that much higher in 11. Only 10 of the lower ones were converged saddles that lead to the products, and those were at most 0.5 eV lower.", "As a test of the program alone, VASP made r²SCAN+rVV10 single points on the same structures for 1099 steps of smaller fragments without spin. Its barriers differed from our DFT code's by a mean 0.004 eV (0.6% of their mean size), and by at most 0.03."], "outcome": "The top is a saddle that was converged on DFT's forces, with a negative curvature along its mode. DFT relaxations from its two sides gave the structures before and after it. Those could stop at 0.05 eV/Å, so either may be a shelf and no true minimum.", "top_above_the_reactants_eV": {"rev-vdW-DF2": 0.87, "r²SCAN+rVV10": 0.88, "optB88-vdW": 0.87, "RPBE": 1.02, "range": "0.15 eV, 16% of their mean size (0.01 eV without RPBE)"}, "reaction_energy_eV": {"rev-vdW-DF2": 0.04, "r²SCAN+rVV10": -0.2, "optB88-vdW": 0.08, "RPBE": 0.3, "range": "0.50 eV, 323% of their mean size (0.28 eV without RPBE)", "signs": "differ"}, "rates": {"about": "By transition-state theory, at kT/h over the highest in free energy of the top and the two sides, with no tunnelling, diffusion or count of equivalent paths. Where two fragments meet, a constant is per site, and is to be multiplied by both coverages. The adsorbate's atoms vibrate harmonically on a rigid slab, with imaginary modes and those under 50 cm⁻¹ raised to that, which understates the entropy of what is loosely bound.", "°C": [200, 300, 400], "forward": {"rev-vdW-DF2_zero_point_change_to_the_top_eV": -0.22, "rev-vdW-DF2_prefactor_over_the_top_at_300_°C_per_s": "2.3e+12", "log10_rate_constant_per_s": {"rev-vdW-DF2": [5.4, 6.7, 7.6], "r²SCAN+rVV10": [5.3, 6.6, 7.5], "optB88-vdW": [5.4, 6.7, 7.6], "RPBE": [3.9, 5.4, 6.5], "range": [1.5, 1.3, 1.1], "range_without_RPBE": [0.1, 0.1, 0.1]}}, "backward": {"rev-vdW-DF2_zero_point_change_to_the_top_eV": -0.05, "rev-vdW-DF2_prefactor_over_the_top_at_300_°C_per_s": "1.1e+13", "log10_rate_constant_per_s": {"rev-vdW-DF2": [4.6, 6.1, 7.2], "r²SCAN+rVV10": [2.0, 3.9, 5.3], "optB88-vdW": [5.0, 6.5, 7.5], "RPBE": [5.9, 7.2, 8.1], "range": [3.9, 3.3, 2.8], "range_without_RPBE": [3.0, 2.6, 2.2]}}}, "in_rev-vdW-DF2": {"apart": {"iPr-amd*": "N to 1 Si (×2)", "CH3CH(CH3)NC(CH2)NCH(CH3)CH3*": "C to 1 Si; C to 1 Ni; N to 1 Si (×2)", "H*": "H to 1 Si"}, "along_the_path": {"before": {"eV_against_the_top_on_the_structures_mesh": -0.77, "parting_C1–H4_Å": 1.09, "bonded": "N to 1 Si (×2)"}, "top": {"eV_against_the_top_on_the_structures_mesh": 0.0, "parting_C1–H4_Å": 1.48, "bonded": "H to 1 Si; N to 1 Si (×2)"}, "after": {"eV_against_the_top_on_the_structures_mesh": -0.31, "parting_C1–H4_Å": 2.51, "bonded": "H to 1 Si; N to 1 Si (×2)"}}, "at_the_top": {"bonds_to_the_slab_Å": {"H4–Si(s)": [1.7], "N6–Si(s)": [1.81], "N17–Si(s)": [1.76]}, "own_bonds_Å": {"C1–C5": 1.4, "C5–N6": 1.41, "N6–C7": 1.5, "C7–C9": 1.53, "C7–C13": 1.53, "C5–N17": 1.42, "N17–C18": 1.49, "C18–C20": 1.53, "C18–C24": 1.53}, "bader_charge_e": -1.53, "bader_charges_e": {"C1": -0.06, "C5": 0.73, "N6": -1.36, "C7": 0.33, "C9": 0.02, "C13": 0.01, "N17": -1.42, "C18": 0.34, "C20": 0.02, "C24": 0.02}, "work_function_eV": {"clean": 4.74, "with_it": 4.05}, "largest_move_of_a_slab_atom_Å": 0.24, "wavenumbers_cm-1": "907i 41 56 81 96 100 121 149 161 180 212 227 247 257 265 293 309 345 369 406 410 456 475 549 579 602 662 816 835 858 894 898 905 915 915 934 973 986 1036 1095 1101 1110 1115 1153 1155 1178 1200 1291 1299 1334 1338 1341 1346 1360 1361 1369 1421 1423 1427 1432 1439 1442 1447 1453 1491 2877 2925 2927 2932 2937 2941 2993 2993 3001 3008 3008 3009 3019 3021 3040 3127", "structure_Å": "C1 0.00 0.00 2.77; H2 0.47 0.82 3.32; H3 0.27 -1.00 3.10; H4 0.90 0.12 1.61; C5 -1.25 0.19 2.17; N6 -1.72 1.48 1.90; C7 -1.72 2.45 3.04; H8 -1.71 1.81 3.94; C9 -3.02 3.25 3.04; H10 -3.07 3.90 2.15; H11 -3.90 2.58 3.02; H12 -3.07 3.89 3.93; C13 -0.51 3.39 3.11; H14 -0.57 4.15 2.32; H15 -0.50 3.91 4.08; H16 0.45 2.86 2.99; N17 -1.97 -0.94 1.71; C18 -2.77 -1.72 2.70; H19 -3.39 -2.39 2.08; C20 -3.71 -0.81 3.48; H21 -3.15 -0.12 4.13; H22 -4.37 -1.41 4.12; H23 -4.33 -0.21 2.80; C24 -1.92 -2.59 3.62; H25 -2.57 -3.27 4.19; H26 -1.35 -1.99 4.35; H27 -1.21 -3.21 3.04; Si(s) 1.43 0.26 0.00; Si(s) -1.87 2.01 0.17; Si(s) -1.88 -1.50 0.05"}}, "notes": ["Whatever has over nine atoms other than H is in a wider cell than the rest. Each energy is taken against its own cell's clean slab."], "run_times": ["a search for a fragment's poses with the learned potential PET-MAD (171 atoms): 2,320 s on 16 vCPUs (Intel Xeon).", "a search for a step's saddles with the learned potential PET-MAD (171 atoms): 1,168 s on 16 vCPUs (AMD EPYC).", "rev-vdW-DF2 search for a saddle and its ends in our DFT code, with the learned potential PET-MAD choosing the steps, 2 runs (171 atoms): 1,486 to 13,891 s each on 16 vCPUs (Intel Xeon).", "rev-vdW-DF2 relaxation of a slab in our DFT code (144 atoms): 56 s on 16 vCPUs (AMD EPYC).", "rev-vdW-DF2 single point on a slab in our DFT code, with a search for lower electronic states, 3 runs (144 to 171 atoms): 54 to 1,348 s each on 16 vCPUs (AMD EPYC, Intel Xeon).", "r²SCAN+rVV10 single point on a slab in our DFT code, with a search for lower electronic states, 2 runs (144 to 171 atoms): 189 to 441 s each on 16 vCPUs (AMD EPYC, Intel Xeon).", "optB88-vdW single point on a slab in our DFT code, with a search for lower electronic states, 2 runs (144 to 171 atoms): 44 to 51 s each on 16 vCPUs (AMD EPYC).", "RPBE single point on a slab in our DFT code, with a search for lower electronic states, 2 runs (144 to 171 atoms): 52 to 83 s each on 16 vCPUs (AMD EPYC, Intel Xeon).", "searches for saddles and their ends with a learned potential, and not DFT (171 atoms): 19 s on one shared H100.", "rev-vdW-DF2 force constants of an adsorbate by finite differences in our DFT code, 5 runs (171 atoms): 1,007 to 3,392 s each on 16 vCPUs (AMD EPYC, Intel Xeon)."]}